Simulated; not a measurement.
{"formula": "Zr2Ru5InB2", "space_group": "P4/mbm", "property": "Mössbauer parameters", "of": {"nucleus": "99Ru"}, "method": {"name": "r²SCAN", "program": "dft", "known_error": "In our tests its isomer shifts missed 11 measured ones by 0.06 mm/s on average, of a range of 1.9."}, "notes": ["The parameters are for atoms at rest. Velocities are for the γ ray of 89.4 keV. The coupling is eQVzz, for the excited level's tabulated quadrupole moment Q of +231 mb (Stone, IAEA, INDC(NDS)-0833, 2021). A site's number counts its element's sites in the structure's order.", "The isomer shift is against Ru metal, from the density at the nucleus by a straight line that is fitted to the measured shifts of 11 sites. Four of those are complex ions, which we calculated in salts of our own choice. We haven't compared this nucleus's calculated couplings with measured ones.", "Spin–orbit coupling is left out, which can move the gradients at and beside In. In our tests it moved some heavy elements' by next to nothing, and Bi's in Bi₂Se₃ by over half."], "values": {"sites": {"Ru1": {"isomer_shift_mm_per_s": -0.13, "quadrupole_coupling_mm_per_s": -0.55, "Vzz_1e21_V_per_m2": -7.11, "asymmetry": 0.05, "Vzz_axis": "at right angles to c"}, "Ru2": {"isomer_shift_mm_per_s": -0.31, "quadrupole_coupling_mm_per_s": -0.13, "Vzz_1e21_V_per_m2": -1.67, "asymmetry": 0.2, "Vzz_axis": "at right angles to c"}}, "mean_isomer_shift_mm_per_s": -0.28}, "structure": {"cell": {"a": 9.485, "c": 3.106}, "sites": [["Zr", "4g", 0.1753, 0.6753, 0], ["Ru", "2c", 0, 0.5, 0.5], ["Ru", "8j", 0.0718, 0.223, 0.5], ["In", "2a", 0, 0, 0], ["B", "4g", 0.3776, 0.8776, 0]], "relaxed_in": "r²SCAN", "starting_structure": "a calculated one from the Alexandria database"}, "ground_state": {"method": "r²SCAN", "program": "dft", "energy_above_hull_meV_per_atom": 0, "magnetic_order": "none"}, "notes_on_the_results": {"notes": ["At Ru2, a coarser mesh of k-points changes the quadrupole coupling by 0.02 mm/s.", "By Löwdin's projections, Ru1's d orbitals hold 7.26 electrons, and dxy + dx²−y² − (dxz + dyz)/2 − dz² is +0.18, with z along the axis of Vzz; Ru2's d orbitals hold 7.38 electrons, and dxy + dx²−y² − (dxz + dyz)/2 − dz² is +0.11, with z along the axis of Vzz. These counts move charge from anions to cations, so they compare only between sites with like neighbours, and to about 0.03 electron. A positive imbalance makes Vzz more positive, but uneven p orbitals, which aren't counted, often outweigh it."]}, "run_times": {"this_property": ["r²SCAN single point with electric field gradients, 2 runs (20 atoms): 11 s (324 k-points) and 21 s (650 k-points) on 16 vCPUs (Intel Xeon).", "r²SCAN single point (20 atoms, 324 k-points): 25 s on 16 vCPUs (Intel Xeon).", "Together these used 15 vCPU-minutes."]}}